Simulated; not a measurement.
{"formula": "Cs2CO3", "space_group": "P6_3/mmc", "property": "orbital make-up of the electronic states", "method": {"name": "r²SCAN, with Löwdin's projections of the states", "program": "our DFT code", "known_error": "In our tests on 61 crystals, our DFT code and VASP agreed within 0.05 eV on a centre and 1 point on a share nine times in ten, but another choice of orbitals often changes a share by 10 to 60% of itself, and typically moves a centre by 0.1 eV, or by 0.3 for an early metal's d and 0.7 for a metal's p."}, "notes": ["Our DFT code projects the states on free atoms' orbitals, made orthogonal by Löwdin's method, and our own script averages over energy, so counts and shares are approximate.", "A shell's centre is the mean energy of the middle 80% of its filled states, over all its element's atoms, and its marks are the means around their 10% and 90% points. Its count includes its share of the bonds, so a formally empty shell has one too.", "What a shell has below the lowest energy that is counted, as in the 2s bands of N, O and F, is left out, so its count can be short.", "Energies are from the valence-band top, and states are counted down to −12 eV, or −17 for Cs 5p. A shell may have gaps between its marks, so its centre is a mean and needn't be a level. Weight in a distant band can pull a mark far out, and the centre too.", "The shares of the highest filled and the lowest empty state are means over any states that are degenerate with them. Those within 0.3 eV can differ, since a flatter band nearby can outweigh that state.", "The empty d shell of Cs isn't projected on, so the other atoms' shares take in part of that weight.", "These states are calculated without spin–orbit coupling, which would split Cs 5p.", "The remaining notes are on the crystal's structure and ground state.", "The gap in r²SCAN is typically 20 to 30% too narrow, by our tests."], "caution": "Some of these results are doubtful; see the notes after them.", "values": {"filled_shells": {"Cs 5p": {"electrons_per_atom": 5.9, "centre_eV": -7.56, "lower_mark_eV": -8.4, "upper_mark_eV": -6.4}, "C 2p": {"electrons_per_atom": 1.4, "centre_eV": -5.49, "lower_mark_eV": -6.5, "upper_mark_eV": -5.3}, "O 2p": {"electrons_per_atom": 4.9, "centre_eV": -2.75, "lower_mark_eV": -6.8, "upper_mark_eV": -0.4}}, "shares_within_0.3_eV_of_the_valence_band_top_percent": {"O 2p": 97, "the rest": 3}, "shares_within_0.3_eV_of_the_conduction_band_bottom_percent": {"O 2p": 1, "the rest": 99}, "shares_of_the_highest_filled_state_percent": {"O 2p": 99, "the rest": 1}, "shares_of_the_lowest_empty_state_percent": {"the rest": 100}}, "structure": {"cell": {"a": 6.298, "c": 7.525}, "sites": [["Cs", "2a", 0, 0, 0], ["Cs", "2c", "1/3", "2/3", 0.25], ["C", "2d", "1/3", "2/3", 0.75], ["O", "6h", 0.7852, 0.5704, 0.25]], "relaxed_in": "r²SCAN", "starting_structure": "a calculated one from the Materials Cloud three-dimensional crystals database, as copied in the data set Massive Atomic Diversity"}, "ground_state": {"method": "r²SCAN", "program": "our DFT code", "energy_above_hull_meV_per_atom": 14, "magnetic_order": "none"}, "notes_on_the_results": {"notes": ["The highest energy at which Cs 5p holds most of the states is −6.53 eV, with no empty range between that and the next filled states.", "The rest of the states lies in shells that aren't named, such as most elements' outer s, or in no orbital, as between the atoms. At the conduction-band bottom it is so large that the named shells are a poor description. Most metals' empty p shells aren't projected on, so their neighbours' counts and shares take in part of that weight.", "The remaining notes are on the crystal's structure and ground state.", "The crystal lies 14 meV per atom above another structure of this formula, one from the Materials Project in space group P2_1/c."]}, "run_times": {"this_property": ["Our DFT code, r²SCAN single point with density of states (12 atoms, 100 k-points, 800-point k-mesh for the density of states): 9 s on 16 vCPUs (AMD EPYC)."]}}